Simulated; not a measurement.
{"formula": "Mg2PdZn5", "space_group": "I4/mmm", "property": "orbital make-up of the electronic states", "method": {"name": "r²SCAN, with Löwdin's projections of the states", "program": "our DFT code", "known_error": "In our tests on 61 crystals, our DFT code and VASP agreed within 0.05 eV on a centre and 1 point on a share nine times in ten, but another choice of orbitals often changes a share by 10 to 60% of itself, and typically moves a centre by 0.1 eV, or by 0.3 for an early metal's d and 0.7 for a metal's p."}, "notes": ["Our DFT code projects the states on free atoms' orbitals, made orthogonal by Löwdin's method, and our own script averages over energy, so counts and shares are approximate.", "A shell's centre is the mean energy of the middle 80% of its filled states, over all its element's atoms, and its marks are the means around their 10% and 90% points. Its count includes its share of the bonds, so a formally empty shell has one too.", "In our tests against measurement (in arXiv:1505.05245 and arXiv:2007.11150), r²SCAN put the d states of Zn and Cd 1.6 to 3.2 eV too high.", "Energies are from the Fermi level, and states are counted down to −12 eV, or −17 for Zn 3d. A shell may have gaps between its marks, so its centre is a mean and needn't be a level. Weight in a distant band can pull a mark far out, and the centre too.", "Densities of states are of both spins, and are converged to about 5%, except beside narrow peaks and in dips. Those at the Fermi level are averaged over about 0.1 eV, so beside a steep edge they take in its tail."], "caution": "Some of these results are doubtful; see the notes after them.", "structure": {"cell": {"a": 5.493, "c": 8.069}, "sites": [["Mg", "4c", 0, 0.5, 0], ["Pd", "2a", 0, 0, 0], ["Zn", "2b", 0, 0, 0.5], ["Zn", "8f", 0.25, 0.25, 0.25]], "relaxed_in": "r²SCAN", "starting_structure": "a calculated one from the Alexandria database"}, "values": {"filled_shells": {"Pd 4d": {"electrons_per_atom": 9.6, "centre_eV": -3.49, "lower_mark_eV": -4.8, "upper_mark_eV": -2.3}, "Zn 3d": {"electrons_per_atom": 10.0, "centre_eV": -7.81, "lower_mark_eV": -8.2, "upper_mark_eV": -7.4}}, "states_at_the_fermi_level_per_eV_per_atom": 0.29, "mean_states_per_eV_per_atom_in_ranges_from_the_fermi_level": {"−1.5 to 0 eV": 0.29, "−0.3 to 0 eV": 0.29, "0 to 0.3 eV": 0.29, "0 to 1.5 eV": 0.29}, "shares_at_the_fermi_level_percent": {"Pd 4d": 7, "Zn 3d": 1, "the rest": 92}, "states_at_the_fermi_level_per_eV_per_atom_of_its_element": {"Pd 4d": 0.16, "Zn 3d": 0.007}}, "ground_state": {"method": "r²SCAN", "program": "our DFT code", "energy_above_hull_meV_per_atom": 112, "magnetic_order": "none"}, "notes_on_the_results": {"notes": ["Within 1.5 eV of the Fermi level the density of states, per eV and atom and averaged over about 0.1 eV, is highest (0.34) at −1.10 eV. Within 1.5 eV of the Fermi level it is lowest (0.20) at the lower end of that range.", "The rest of the states lies in shells that aren't named, such as most elements' outer s, or in no orbital, as between the atoms. At the Fermi level it is so large that the named shells are a poor description. Most metals' empty p shells aren't projected on, so their neighbours' counts and shares take in part of that weight."]}, "run_times": {"this_property": ["Our DFT code, r²SCAN single point with density of states (8 atoms, 9×9×9 k-mesh, 16×16×16 k-mesh for the density of states): 22 s on 16 vCPUs (AMD EPYC)."]}}